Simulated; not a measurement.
{"formula": "Ca2TeI2", "space_group": "P-3m1", "property": "relaxed structure and formation energy", "method": {"name": "r²SCAN+rVV10", "program": "our DFT code", "known_error": "On layered crystals in our tests, it missed measured formation enthalpies by 0.08 eV per atom and volumes by 1.9% on average. Its competing phases and elements may have used any of our builds. Put on one zero, their energies agreed within 0.13 meV per atom in nine of ten, but about one magnetic run in fifty ended in another state."}, "notes": ["The values with spin–orbit coupling rest on a further run, with no atom moved. All the others leave it out. In our tests on six compounds, our DFT code and VASP differed by 0.01 eV per atom on average in the coupling's effect on the formation energy.", "The hull is built from a list of measured and predicted phases of these elements, in the same method. Most of those were relaxed by a learned potential and then loosely by DFT, which in a few left the potential's cell as it was.", "The formation energy is relative to fcc Ca, trigonal Te and solid I₂.", "The gap in r²SCAN+rVV10 is typically 20 to 30% too narrow, by our tests.", "With spin–orbit coupling a gap in r²SCAN+rVV10 is usually too narrow, so it needn't be nearer the real one than the gap without."], "values": {"formation_energy_eV_per_atom": -1.878, "energy_above_hull_meV_per_atom": 2, "cohesive_energy_eV_per_atom": 3.85, "band_gap_eV": 2.85, "gap_is_direct": false, "least_direct_gap_eV": 3.59, "density_g_per_cm3": 4.14, "volume_Å3_per_atom": 37.04, "magnetic_order": "none", "formation_energy_with_spin_orbit_eV_per_atom": -1.863, "band_gap_with_spin_orbit_eV": 2.57, "least_direct_gap_with_spin_orbit_eV": 3.47, "dimensions_of_bonding": 2, "is_polar": false, "nearest_neighbours_Å": {"Ca–I": 3.13, "Ca–Te": 3.18}, "neighbours": {"Ca": "3 I at 3.13 Å and 3 Te at 3.18 Å [CaI₃Te₃ octahedron]", "Te": "6 Ca at 3.18 Å", "I": "3 Ca at 3.13 Å"}, "lowest_mixture_of_other_formulas": [{"formula": "CaI2", "space_group": "P-3m1", "share_of_atoms": 0.6, "formation_energy_eV_per_atom": -1.849, "structure_is_from": "the Materials Project"}, {"formula": "CaTe", "space_group": "Fm-3m", "share_of_atoms": 0.4, "formation_energy_eV_per_atom": -1.927, "structure_is_from": "the Materials Project"}], "energy_above_that_mixture_meV_per_atom": 2}, "structure": {"cell": {"a": 4.479, "c": 10.66}, "sites": [["Ca", "2d", "1/3", "2/3", 0.173], ["Te", "1a", 0, 0, 0], ["I", "2d", "1/3", "2/3", 0.662]], "relaxed_in": "r²SCAN+rVV10", "before_relaxation": {"source": "a calculated one from the Alexandria database", "space_group": "C2/m", "cell": {"a": 7.85, "b": 4.532, "c": 11.502, "beta": 90.61}, "sites": [["Ca", "4i", 0.3307, 0, 0.8389], ["Te", "2a", 0, 0, 0], ["I", "4i", 0.3383, 0, 0.3143]]}}, "notes_on_the_results": {"notes": ["DFT reaches this structure both by itself and after a learned potential has taken the relaxation's first steps. No distortion of lower symmetry was looked for, except any that an order of spins or orbitals brings, so the crystal may be unstable against one.", "The crystal's relaxation began in space group C2/m with 5 atoms in the primitive cell, and ended within 0.03 Å of the higher symmetry of space group P-3m1.", "Through its 3 Te and 3 I, Ca shares edges with 9 Ca, and corners with 3 Ca (Ca–Te–Ca 180°).", "The strongest bonds, judged by their lengths, form layers, and the shortest contact between those is I–I at 4.31 Å.", "No other structure of this formula was found to lie lower.", "No moments survive from a start with parallel spins.", "The band gap is indirect, from Γ to M. The least direct gap lies at M."]}, "run_times": {"relaxation_and_ground_state": ["The learned potential PET-MAD, first guess at the structure, which DFT may not use (5 atoms): 26 s on 4 vCPUs (Intel Xeon).", "Our DFT code, r²SCAN+rVV10 single point, 3 runs (5 atoms): from 6 s (30 k-points) to 14 s (50 k-points, spin-polarised) on 4 vCPUs (Intel Xeon), summing to 33 s.", "Our DFT code, r²SCAN+rVV10 relaxation, 3 runs (5 atoms): from 8 s (30 k-points, 2 steps) to 13 s (30 k-points, 6 steps) on 4 vCPUs (Intel Xeon), summing to 33 s.", "Our DFT code, r²SCAN+rVV10 relaxation (5 atoms, 243 k-points, 5 steps): 10 s on 16 vCPUs (Intel Xeon).", "Our DFT code, r²SCAN+rVV10 single point with band energies, 2 runs (5 atoms, 50 k-points): 8 s (bands at 17 k-points) and 17 s (bands at 103 k-points) on 4 vCPUs (Intel Xeon).", "Our DFT code, r²SCAN+rVV10+SOC single point with band energies (5 atoms, 30 k-points, bands at 10 k-points): 14 s on 4 vCPUs (Intel Xeon).", "Our DFT code, r²SCAN+rVV10+SOC single point with band energies (5 atoms, 30 k-points, with a search for the band edges over many further k-points): 18 s on 16 vCPUs (Intel Xeon).", "Together these used 16 vCPU-minutes."]}}